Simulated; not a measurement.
{"formula": "TaCrB", "space_group": "Pnma", "property": "plasma frequency and Fermi velocity", "method": {"name": "r²SCAN", "program": "The DFT code and BoltzTraP2 26.3.1", "known_error": "In our tests on 28 metals, its plasma frequencies missed the measured ones by 13% in the median and were mostly too high, most of all in the magnets Fe and FeSn, at 1.7 and 2.6 times the measured."}, "notes": ["BoltzTraP2 interpolated the bands from 1729 irreducible k-points. The sums over the Fermi surface are at 300 K, without spin–orbit coupling. The plasma frequency is Drude's, unscreened. All electrons are taken to have one mean free path λ, which isn't calculated. Correlations that make electrons heavier are left out.", "The remaining notes are on the crystal's structure and ground state.", "r²SCAN puts the magnetic metals Cr, Fe and Co too low in energy beside many of their compounds, so one that has been made can seem unstable, most of all where that element is among its competing phases."], "structure": {"cell": {"a": 6.001, "b": 3.127, "c": 7.249}, "sites": [["Ta", "4c", 0.0375, 0.25, 0.1712], ["Cr", "4c", 0.1335, 0.25, 0.5561], ["B", "4c", 0.2615, 0.25, 0.8621]], "relaxed_in": "r²SCAN", "starting_structure": "a guess, made by putting other elements into a known structure and scaling its cell"}, "values": {"plasma_frequency_eV": 3.32, "rms_fermi_velocity_1e5_m_per_s": 3.62, "resistivity_times_mean_free_path_1e-16_ohm_m2": 17.2, "lowest_plasma_frequency_eV": 2.85, "highest_plasma_frequency_eV": 3.58, "resistivity_times_mean_free_path_along_best_axis_1e-16_ohm_m2": 14.8, "resistivity_times_mean_free_path_along_worst_axis_1e-16_ohm_m2": 22.5}, "ground_state": {"method": "r²SCAN", "program": "dft", "energy_above_hull_meV_per_atom": 71, "magnetic_order": "none"}, "notes_on_the_results": {"notes": ["The plasma frequency is 3.58 eV along a, 3.48 along c and 2.85 along b, with a root mean square of 3.32. On their own k-mesh, these sums have 0.37 states per eV and atom at the Fermi level.", "The resistivity times λ is 14.8 × 10⁻¹⁶ Ω m² along a, 16.1 along c and 22.5 along b, with a harmonic mean of 17.2."]}, "run_times": {"this_property": ["r²SCAN single point with band energies, 8 runs (12 atoms, 320 k-points): from 9 s (bands at 105 k-points) to 18 s (bands at 864 k-points) on 16 vCPUs (AMD EPYC), summing to 1.8 min.", "BoltzTraP2, band interpolation and Boltzmann transport, 4 runs (12 atoms): from 3 s (6 bands, 105 irreducible k-points) to 16 s (7 bands, 1,729 irreducible k-points) on 4 vCPUs (AMD EPYC), summing to 26 s.", "Together these used 31 vCPU-minutes."]}}